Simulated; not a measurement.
{"formula": "RbPaVO5", "space_group": "C2/c", "property": "relaxed structure and formation energy", "method": {"name": "r²SCAN", "program": "dft", "known_error": "On compounds of Pa to Cm in our tests, with or without rVV10, it missed over 50 measured formation enthalpies by 0.07 to 0.08 eV per atom and 147 volumes by 2.2% on average. Its competing phases and elements may have used any of our builds. Put on one zero, their energies agreed within 0.13 meV per atom in nine of ten, but about one magnetic run in fifty ended in another state."}, "notes": ["A learned potential took the relaxation's first steps, and DFT finished it. No distortion of lower symmetry was looked for, except any that an order of spins or orbitals brings, so the crystal may be unstable against one.", "The values with spin–orbit coupling rest on a further run, with no atom moved and the spins started along c. All the others leave it out. With Pa to Cm we haven't tested the coupling's effect on the formation energy against measurement, and it can differ much between functionals and between programs.", "The hull is built from a list of measured and predicted phases of these elements, in the same method. Most of those were relaxed by a learned potential and then loosely by DFT, which in a few left the potential's cell as it was.", "In our tests the cohesive energies of 22 transition metals missed by 0.4 eV per atom on average, and a compound carries its elements' errors in proportion.", "In our tests the cohesive energies of Th to Cm missed by up to 1 eV per atom.", "A label such as O1 counts that element's sites, in the structure's order.", "The formation energy is relative to bcc Rb, tetragonal Pa, bcc V and O₂ molecules.", "Our list of phases has no other structure of this formula, so none was compared.", "Few compounds of Pa have been made, so a missing competing phase is likelier than usual.", "Protactinium has no stable isotope, so this crystal is radioactive.", "r²SCAN can choose the wrong magnetic order, or give one to a crystal that really has none."], "caution": "Some of these results are doubtful; see the notes after them.", "values": {"formation_energy_eV_per_atom": -3.035, "energy_above_hull_meV_per_atom": 76, "cohesive_energy_eV_per_atom": 6.29, "band_gap_eV": 0.23, "gap_is_direct": false, "least_direct_gap_eV": 0.33, "density_g_per_cm3": 5.42, "volume_Å3_per_atom": 17.15, "magnetic_order": "ferromagnetic", "kind_of_order_is_decided_in_this_method": true, "net_moment_μB_per_formula_unit": 1.0, "formation_energy_with_spin_orbit_eV_per_atom": -3.049, "band_gap_with_spin_orbit_eV": 0.24, "dimensions_of_bonding": 3, "is_polar": false, "nearest_neighbours_Å": {"V–O": 1.78, "Pa–O": 2.12, "Rb–O": 2.71}, "neighbours": {"Rb": "7 O at 2.71 to 3.05 Å", "Pa": "6 O (2 at 2.12, 2 at 2.21 and 2 at 2.24 Å) [PaO₆ octahedron, angles 84 to 96°]", "V": "4 O (2 at 1.78 and 2 at 1.80 Å) [VO₄ tetrahedron, angles 103 to 113°]", "O1": "2 Pa at 2.12 Å (144° apart) and 1 Rb at 2.71 Å", "O2": "1 V at 1.80 Å, 1 Pa at 2.21 Å and 2 Rb at 2.90 and 3.05 Å", "O3": "1 V at 1.78 Å, 1 Pa at 2.24 Å and 1 Rb at 2.81 Å"}, "shortest_distances_of_other_pairs_Å": {"Rb–V": 3.56, "Pa–V": 3.71, "Rb–Pa": 3.8}, "lowest_mixture_of_other_formulas": [{"formula": "RbPaO3", "space_group": "Pm-3m", "share_of_atoms": 0.375, "formation_energy_eV_per_atom": -3.357, "structure_is_from": "the Materials Project"}, {"formula": "Rb2V3O8", "space_group": "P4bm", "share_of_atoms": 0.325, "formation_energy_eV_per_atom": -2.59, "structure_is_from": "the Materials Project"}, {"formula": "PaVO4", "space_group": "P2/c", "share_of_atoms": 0.3, "formation_energy_eV_per_atom": -3.371, "structure_is_from": "our own calculations"}], "energy_above_that_mixture_meV_per_atom": 76}, "structure": {"cell": {"a": 7.528, "b": 10.04, "c": 8.051, "beta": 115.61}, "sites": [["Rb", "4e", 0, 0.3344, 0.25], ["Pa", "4a", 0, 0, 0], ["V", "4e", 0, 0.689, 0.25], ["O", "4e", 0, 0.0647, 0.25], ["O", "8f", 0.0789, 0.2025, 0.617], ["O", "8f", 0.1918, 0.422, 0.8888]], "relaxed_in": "r²SCAN", "before_relaxation": {"source": "a calculated one from the Alexandria database", "space_group": "C2/c", "cell": {"a": 7.759, "b": 10.147, "c": 8.131, "beta": 117.02}, "sites": [["Rb", "4e", 0, 0.333, 0.25], ["Pa", "4a", 0, 0, 0], ["V", "4e", 0, 0.6891, 0.25], ["O", "4e", 0, 0.0631, 0.25], ["O", "8f", 0.0796, 0.2009, 0.6174], ["O", "8f", 0.1976, 0.4243, 0.883]]}}, "notes_on_the_results": {"notes": ["Through its 6 O, Pa shares corners with 2 Pa (Pa–O–Pa 144°) and 4 V. Through its 4 O, V shares corners with 4 Pa. That count leaves out Rb.", "The band gap is indirect, from the zone-boundary point k = (0.5, 0.5, 0) to the zone-boundary point k = (0, 1, 0). Both edges of the gap belong to the majority spin. The least direct gap within one spin lies at a point near k = (0.15, 1, −0.11). Here k is in the reciprocal axes of the conventional cell.", "Spin–orbit coupling changes the gap by at most a third, and on average narrows the direct gaps by under a third of the least one, so the bands are taken not to be inverted by it.", "Without a U, the gap in r²SCAN of a compound with moments on an open d shell can be several times too narrow."]}, "run_times": {"relaxation_and_ground_state": ["The learned potential PET-OMat, first guess at the structure, which DFT may not use (16 atoms): 11 s on 4 vCPUs (AMD EPYC).", "r²SCAN single point, 2 runs (16 atoms): 16 s (84 k-points, light settings) and 40 s (36 k-points, spin-polarised) on 4 vCPUs (Intel Xeon).", "r²SCAN single point, 19 runs (spin-polarised): from 6 s (16 atoms, 96 k-points, light settings) to 39 s (32 atoms, 72 k-points) on 16 vCPUs, summing to 5.8 min.", "r²SCAN relaxation (16 atoms, 84 k-points, spin-polarised, 8 steps): 23 s on 16 vCPUs (AMD EPYC).", "r²SCAN single point with band energies, 3 runs (16 atoms, spin-polarised): from 8 s (45 k-points, bands at 16 k-points) to 33 s (144 k-points, bands at 151 k-points) on 16 vCPUs, summing to 57 s.", "r²SCAN+SOC single point with band energies, 2 runs (16 atoms, 45 k-points): 19 s (bands at 16 k-points) and 20 s (with a search for the band edges over many further k-points) on 16 vCPUs (AMD EPYC).", "Together these used 2.1 vCPU-hours."]}}